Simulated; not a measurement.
{"formula": "BaCuO2Br", "space_group": "Cmcm", "property": "refractive index and optical absorption", "method": {"name": "r²SCAN by independent particles, moved to HSE06's gap, without excitons, local fields, phonons or spin–orbit coupling", "program": "dft", "known_error": "In our tests on 54 crystals with direct gaps over 1.2 eV, it missed the refractive index measured below the gap by 3% on average, while Abbe numbers were about a quarter too high, and absorption near the edge was often only half the measured."}, "notes": ["The onsets share the error of HSE06's gap. In our tests on 80 compounds of Cu or Ag, HSE06 missed the measured gap by 0.35 eV on average, and was usually too narrow.", "Coordinates of k are in the reciprocal axes of the conventional cell.", "The remaining notes are on the crystal's structure and ground state.", "In our tests on oxides and fluorides of Cu or Ag that is beyond divalent, the gap in r²SCAN was typically 45 to 65% narrower than HSE06's, which may itself be too wide."], "structure": {"cell": {"a": 5.785, "b": 14.116, "c": 5.366}, "sites": [["Ba", "4c", 0, 0.1216, 0.25], ["Cu", "4c", 0, 0.4953, 0.25], ["O", "8e", 0.2874, 0, 0], ["Br", "4c", 0, 0.7415, 0.25]], "relaxed_in": "r²SCAN", "starting_structure": "a guess, made by putting other elements into another crystal's structure, and relaxing or resizing it with learned potentials"}, "values": {"refractive_index_at_long_wavelengths": 1.94, "electronic_permittivity": 3.78, "refractive_index_at_589_nm": 2.03, "refractive_index_at_589_nm_by_polarisation": {"along a": 2.08, "along b": 1.75, "along c": 2.23}, "birefringence_at_long_wavelengths": 0.38, "birefringence_at_589_nm": 0.483, "abbe_number": 12, "onset_of_direct_absorption_at_1_per_μm_eV": 2.91, "onset_above_band_gap_eV": 0.27, "onset_of_direct_absorption_at_10_per_μm_eV": 3.88, "direct_absorption_at_589_nm_per_μm": 0, "efficiency_of_an_ideal_solar_cell_0.5_μm_thick_by_direct_absorption_percent": 4.5}, "ground_state": {"method": "r²SCAN", "program": "dft", "energy_above_hull_meV_per_atom": 0, "magnetic_order": "none"}, "notes_on_the_results": {"notes": ["Every transition is moved up by 1.26 eV, which makes the least direct gap 2.86 eV, as in HSE06. The band gap in HSE06 is 2.65 eV, and without phonons nothing is absorbed between the two.", "The transition across r²SCAN's least direct gap, at a point near k = (0.49, 0.38, 0.29), is forbidden or nearly so: its Kane energy 2|p|²/m is under 0.01 eV. No transition at that point up to 3.0 eV higher has a mean Kane energy of 1 eV.", "Some polarisation reaches 1 per μm at 2.88 eV, and at 3.15 eV all of them do, a spread of 0.26 eV. By axis, it is first reached at 2.91 eV along a, 3.15 eV along b and 2.88 eV along c. In between, the strongest absorption falls back to 1.1 per μm, at 3.02 eV.", "Up to 10 eV, the mean ε₂, smoothed by 0.1 eV, has peaks of 6.1 at 4.3 eV, 1.3 at 6.2 eV and 5.9 at 8.7 eV.", "Sunlight (AM1.5G) offers 4.5 mA/cm² above the band gap of 2.65 eV, of which a film 500 nm thick on a mirror, with no reflection at its front, absorbs 2.1 by direct transitions. With only the radiative loss of a perfect absorber with that gap, a film's efficiency would be 4.5%."]}, "run_times": {"this_property": ["HSE06 single point with band energies (10 atoms, 90 k-points, bands at 6 k-points): 34 s on 16 vCPUs (Intel Xeon).", "r²SCAN single point with independent-particle optics (10 atoms, 80 k-points, 40-point k-mesh for the optics, 100 bands, k·p interpolation between the k-points): 1.7 min on 4 vCPUs (Intel Xeon).", "r²SCAN single point with independent-particle optics (10 atoms, 80 k-points, 1 k-point for the optics, 28 empty bands): 31 s on 4 vCPUs (Intel Xeon).", "Together these used 18 vCPU-minutes."]}}